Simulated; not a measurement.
{"formula": "ScIr2PdB", "space_group": "P4/mmm", "property": "electric field gradients and quadrupole couplings", "method": {"name": "r²SCAN", "program": "our DFT code", "known_error": "These runs use's own PAW data, which differ from the ground state's."}, "notes": ["The gradients are for atoms at rest. Vzz is the tensor's principal value of largest size. A coupling is the size of eQVzz/h, for the isotope's tabulated quadrupole moment Q (Stone, IAEA, INDC(NDS)-0833, 2021).", "Spin–orbit coupling is left out, which can move the gradients at and beside Ir. In our tests it moved some heavy elements' by next to nothing, and Bi's in Bi₂Se₃ by over half."], "caution": "Some of these results are doubtful; see the notes after them.", "structure": {"cell": {"a": 4.123, "c": 4.174}, "sites": [["Sc", "1a", 0, 0, 0], ["Ir", "2e", 0, 0.5, 0.5], ["Pd", "1c", 0.5, 0.5, 0], ["B", "1d", 0.5, 0.5, 0.5]], "relaxed_in": "r²SCAN", "starting_structure": "a calculated one from the Alexandria database"}, "values": {"sites": {"Sc": {"Vzz_1e21_V_per_m2": -1.77, "asymmetry": 0.0, "isotope": "45Sc", "quadrupole_coupling_size_MHz": 9.41, "highest_NQR_line_MHz": 2.02}, "Ir": {"Vzz_1e21_V_per_m2": 18.4, "asymmetry": 0.96, "Vzz_axis": "along c", "isotope": "191Ir", "quadrupole_coupling_size_MHz": 362, "highest_NQR_line_MHz": 207}, "Pd": {"Vzz_1e21_V_per_m2": -2.06, "asymmetry": 0.0, "isotope": "105Pd", "quadrupole_coupling_size_MHz": 32.9, "highest_NQR_line_MHz": 9.87}, "B": {"Vzz_1e21_V_per_m2": 0.76, "asymmetry": 0.0, "isotope": "11B", "quadrupole_coupling_size_MHz": 0.741, "highest_NQR_line_MHz": 0.371}}}, "ground_state": {"method": "r²SCAN", "program": "our DFT code", "energy_above_hull_meV_per_atom": 109, "magnetic_order": "none"}, "notes_on_the_results": {"notes": ["By Löwdin's projections in our DFT code, Ir's d orbitals hold 8.05 electrons, and dxy + dx²−y² − (dxz + dyz)/2 − dz² is −0.28, with z along the axis of Vzz. These counts move charge from anions to cations, so they compare only between sites with like neighbours, and to about 0.03 electron. A positive imbalance makes Vzz more positive, but uneven p orbitals, which aren't counted, often outweigh it.", "The gradient at Pd is what is left of large parts that cancel. In our repeats of gradients over 0.3 × 10²¹ V/m² that passed our other checks, our DFT code's and VASP's sizes differed by over a quarter at 3 of 36 sites of Pd.", "The gradient at Ir is less sure than the known error says.", "At Sc, Pd and B, a coarser mesh of k-points may change the gradient by up to a quarter, or by 0.04 × 10²¹ V/m² where it is small.", "Where the asymmetry is near 1, Vzz's sign and axis say little."]}, "run_times": {"this_property": ["Our DFT code, r²SCAN single point with electric field gradients (5 atoms, 5,488 k-points): 27 s on 4 vCPUs (Intel Xeon).", "Our DFT code, r²SCAN single point with electric field gradients on a coarser k-mesh as a check (5 atoms, 2,592 k-points): 30 s on 4 vCPUs (Intel Xeon).", "Our DFT code, r²SCAN single point (5 atoms, 1,152 k-points): 17 s on 4 vCPUs (Intel Xeon).", "Together these used 4.9 vCPU-minutes."]}}